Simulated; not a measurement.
{"formula": "CaGa", "space_group": "Cmcm", "property": "shifts of the vibrations at Γ with pressure", "method": {"name": "harmonic modes at Γ, from force constants by perturbation theory in r²SCAN, in cells with 2% less and more volume, with the shape and atoms relaxed", "program": "The DFT code, with our own scripts for the modes and their slopes", "known_error": "In our only test on a metal, Sb, the slope was nearly twice the measured one, while in 14 insulators without moments, half of 62 measured slopes, all under 10 cm⁻¹ per GPa, were met within 0.4."}, "notes": ["A Grüneisen parameter is −d ln ν/d ln V, and a slope is that times the frequency over the bulk modulus, both at zero pressure and 0 K.", "In our tests, two codes' Grüneisen parameters differed by up to 0.15 for lines above 170 cm⁻¹, and mostly by up to 0.4 for those from 90 to 150, and none under 90 was compared. For a line near 90 cm⁻¹ that pressure softens fast, they were −5.9 and −4.4.", "In our tests on 20 non-magnetic metals in r²SCAN, 1.5 times the k-points along each axis changed the highest line's Grüneisen parameter by 3% or less in 18, and by 10 and 14% in the other two.", "The k-points can move a metal's low modes far: in our tests a denser mesh raised one by half in one metal, and made a large imaginary one real in another."], "caution": "Some of these results are doubtful; see the notes after them.", "structure": {"cell": {"a": 4.11, "b": 11.474, "c": 4.366}, "sites": [["Ca", "4c", 0, 0.1455, 0.25], ["Ga", "4c", 0, 0.4335, 0.25]], "relaxed_in": "r²SCAN", "starting_structure": "a calculated one from the Materials Project"}, "values": {"highest_mode_slope_cm-1_per_GPa": 8.5, "highest_mode_gruneisen_parameter": 1.44, "least_gruneisen_parameter_of_modes_from_50_cm-1": 0.5, "modes": [{"frequency_cm-1": 117, "symmetry": "B1g", "allowed_in": "Raman", "gruneisen_parameter": 0.9, "slope_cm-1_per_GPa": 2.8, "kinetic_energy_and_motion": "Ga 97%"}, {"frequency_cm-1": 132, "symmetry": "B3g", "allowed_in": "Raman", "gruneisen_parameter": 0.6, "slope_cm-1_per_GPa": 2.1, "kinetic_energy_and_motion": "Ca 52%, Ga 48%"}, {"frequency_cm-1": 152, "symmetry": "Ag", "allowed_in": "Raman", "gruneisen_parameter": 0.5, "slope_cm-1_per_GPa": 2.0, "kinetic_energy_and_motion": "Ga 78%, Ca 22%"}, {"frequency_cm-1": 153, "symmetry": "B1g", "allowed_in": "Raman", "gruneisen_parameter": 1.2, "slope_cm-1_per_GPa": 5.2, "kinetic_energy_and_motion": "Ca 97%"}, {"frequency_cm-1": 155, "symmetry": "B2u", "allowed_in": "infrared", "gruneisen_parameter": 1.8, "slope_cm-1_per_GPa": 7.8, "kinetic_energy_and_motion": "Ca 63%, Ga 37%"}, {"frequency_cm-1": 159, "symmetry": "B3u", "allowed_in": "infrared", "gruneisen_parameter": 1.4, "slope_cm-1_per_GPa": 6.1, "kinetic_energy_and_motion": "Ca 63%, Ga 37%"}, {"frequency_cm-1": 162, "symmetry": "B1u", "allowed_in": "infrared", "gruneisen_parameter": 1.9, "slope_cm-1_per_GPa": 8.7, "kinetic_energy_and_motion": "Ca 63%, Ga 37%"}, {"frequency_cm-1": 195, "symmetry": "Ag", "allowed_in": "Raman", "gruneisen_parameter": 1.68, "slope_cm-1_per_GPa": 9.1, "kinetic_energy_and_motion": "Ca 78%, Ga 22%"}, {"frequency_cm-1": 213, "symmetry": "B3g", "allowed_in": "Raman", "gruneisen_parameter": 1.44, "slope_cm-1_per_GPa": 8.5, "kinetic_energy_and_motion": "Ga 52%, Ca 48%"}], "bulk_modulus_GPa": 36, "percent_change_of_axes_for_1_percent_of_volume": {"a": 0.68, "b": 0.19, "c": 0.13}}, "ground_state": {"method": "r²SCAN", "program": "dft", "energy_above_hull_meV_per_atom": 0, "magnetic_order": "none"}, "notes_on_the_results": {"notes": ["If it's really a metal, free electrons largely hide the infrared lines.", "A separate calculation of its harmonic spectrum, by frozen waves, found no imaginary mode at its own wavevectors.", "The remaining notes are on the crystal's structure and ground state.", "Learned potentials relaxed some other structures of this formula and put them higher, and DFT didn't calculate them, so one may still be lower."]}, "run_times": {"this_property": ["r²SCAN relaxation in a fixed cell, 8 runs (4 atoms, 2,112 k-points): from 10 s (1 step) to 18 s (3 steps) on 16 vCPUs (AMD EPYC), summing to 1.7 min.", "r²SCAN DFPT Γ-point phonons with their ground state, 3 runs (4 atoms, 1,944 k-points): 3.1 to 4.0 min each on 16 vCPUs (AMD EPYC), summing to 11 min.", "Together these used 3.3 vCPU-hours."]}}